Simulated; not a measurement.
{"material": "amorphous Nb₁₈Te₈₂ oxide", "family": "optical oxide films and glasses", "design": {"base": "Te", "second": "Nb", "second_percent": 18, "third": null, "third_percent": 0, "fourth": null, "fourth_percent": 0}, "nominal_atomic_percent": {"Nb": 5.83, "O": 67.64, "Te": 26.54}, "method": "One cell of this glass, which learned potentials quenched from the melt and DFT then relaxed. One cell's values scatter about the glass's. Springs kept the hot anions from pairing. So fast a quench leaves more disorder than a real glass has, and the composition may really crystallise or unmix. VASP then calculated the cells in r²SCAN+rVV10 at one k-point, without spin. A cell counts as relaxed if no force is over 0.15 eV/Å. A learned potential proposes how the ions follow a strain or a field, and directions in which it slides are pinned. That can leave one cell's modulus a fifth too high. The moduli are Voigt's averages, an upper bound. Neighbours are counted within 1.32 times the cation's usual distance to its three nearest anions, and their means are over the cations. The mean bond length averages each kind of bond's median. The formation energy is from the elements' crystals and molecules, whose runs had their own cutoff and k-meshes, with no correction. The electrons' responses are plain r²SCAN's. The spectrum is of independent electrons on a finer mesh, with the empty bands raised by HSE06's shift. Tauc's line is fitted where α is 30,000 to 200,000 per cm, and no gap is given where it ends well below the cells' lowest transitions. The index is at 633 nm, from ε∞ in a finite field, with that spectrum's dispersion.", "check_against_measurements": {"summary": "Against measurements on dense films and bulk glasses of oxides and oxynitrides, this method's mean error, and its root-mean-square error in a change, were: density 1% low and 5% (45 cases); Young's modulus 18% low and 21% (29 cases); index 1% high and 3% (34 cases); dielectric constant κ 3% low and 37% (76 cases); Tauc gap 13% low and 23% (31 cases, and 1 with no value). Over amorphous materials of all sorts, they were 1% high and 2% for 50 bond lengths, and 1% high and 13% for 53 coordination numbers. No formation energy or thermal conductivity was compared.", "properties": {"density": {"bar": "met", "least_change_taken_as_resolved": "12%"}, "Young's modulus": {"bar": "missed, with an error in a change of 21% (23% among films), against a bar of 11% and 64% for predicting no change", "least_change_taken_as_resolved": "26%"}, "refractive index": {"bar": "missed, with an error in a change of 4.1% among films, against a bar of 3.5% and 19% for predicting no change", "least_change_taken_as_resolved": "7%"}, "dielectric constant κ": {"bar": "missed, with an error in a change of 37% (45% among films), against a bar of 15% and 90% for predicting no change", "least_change_taken_as_resolved": "57%"}, "Tauc gap": {"bar": "missed, with an error in a change of 23%, against a bar of 9% and 39% for predicting no change", "least_change_taken_as_resolved": "26%"}, "mean bond length": {"bar": "missed, with an error in a change of 2.7% among films, against a bar of 2% and 22% for predicting no change", "least_change_taken_as_resolved": "4%"}, "mean coordination number": {"bar": "missed, with an error in a change of 13% (15% among films), against a bar of 10% and 69% for predicting no change", "least_change_taken_as_resolved": "17%"}}}, "atoms_in_the_cell": {"Nb": 6, "O": 69, "Te": 27}, "density_g_per_cm3": 5.313, "youngs_modulus_gpa": 48.896, "mean_coordination": 4.394, "mean_bond_length_angstrom": 1.966, "formation_energy_ev_per_atom": -1.45, "static_dielectric_constant": 29.128, "refractive_index": 2.177, "tauc_gap_ev": 3.598, "bulk_modulus_gpa": 32.762, "shear_modulus_gpa": 19.539, "electronic_dielectric_constant": 4.463, "hse06_gap_between_levels_at_gamma_ev": 3.535, "failures": [], "structure_from_the_learned_potential": {"cubic_cell_side_angstrom": 11.569, "positions_angstrom": {"Nb": [[4.593, 3.012, 4.017], [9.255, 10.025, 5.691], [9.521, 0.887, 11.209], [3.526, 7.344, 5.412], [9.107, 4.52, 4.841], [5.497, 8.784, 7.655]], "O": [[10.258, 2.567, 5.009], [10.677, 10.381, 4.363], [5.24, 4.242, 8.45], [0.679, 8.705, 7.625], [5.406, 7.992, 6.01], [3.968, 1.568, 8.9], [1.894, 1.897, 7.273], [9.812, 11.392, 6.829], [8.864, 10.946, 9.771], [1.19, 11.201, 6.02], [11.198, 11.402, 10.972], [7.141, 1.045, 7.289], [1.588, 10.833, 3.354], [8.856, 3.546, 3.024], [1.147, 6.352, 8.277], [10.753, 5.396, 4.007], [6.177, 0.059, 1.402], [7.235, 9.077, 8.479], [5.117, 10.581, 7.152], [4.288, 8.477, 1.887], [9.017, 3.809, 8.676], [7.791, 1.66, 10.773], [5.87, 6.646, 8.02], [7.382, 9.01, 1.672], [3.935, 5.629, 6.267], [6.655, 4.583, 0.608], [8.55, 8.885, 4.078], [1.6, 11.021, 8.967], [9.972, 2.127, 0.956], [10.936, 4.471, 10.583], [8.134, 6.046, 4.578], [1.763, 7.099, 5.612], [10.312, 1.799, 9.588], [1.879, 3.654, 1.046], [8.811, 11.198, 0.921], [8.237, 0.701, 4.987], [6.164, 7.36, 3.558], [10.114, 6.653, 8.499], [3.553, 3.742, 10.585], [9.058, 6.148, 0.691], [5.248, 1.744, 11.249], [10.514, 8.372, 1.099], [3.397, 5.812, 0.988], [7.338, 10.07, 6.059], [0.438, 5.659, 1.556], [3.311, 6.218, 9.352], [7.895, 3.385, 5.779], [0.872, 8.369, 2.963], [2.687, 3.21, 3.823], [9.867, 8.592, 6.592], [3.554, 6.617, 3.641], [6.067, 1.943, 3.401], [3.41, 9.21, 4.562], [5.889, 10.21, 3.716], [1.593, 7.607, 0.243], [1.372, 2.712, 9.792], [5.18, 4.642, 3.465], [2.146, 1.177, 1.917], [4.392, 2.653, 1.722], [0.007, 8.935, 10.191], [7.854, 5.745, 9.922], [6.059, 11.275, 9.648], [9.921, 5.016, 6.512], [8.767, 8.302, 10.5], [4.955, 8.307, 9.622], [0.094, 3.08, 2.805], [4.897, 3.144, 5.909], [3.401, 8.292, 7.415], [3.676, 0.902, 4.315]], "Te": [[8.607, 5.518, 8.025], [11.393, 7.1, 6.954], [4.147, 10.049, 2.983], [1.894, 1.307, 3.801], [11.243, 10.545, 9.26], [4.853, 6.512, 2.256], [8.344, 4.562, 11.407], [2.96, 2.228, 0.36], [7.587, 10.719, 2.425], [10.026, 2.071, 3.03], [0.798, 4.846, 3.244], [10.208, 7.298, 11.057], [1.785, 5.405, 0.108], [6.147, 1.569, 9.546], [7.429, 9.819, 10.237], [11.153, 3.411, 9.084], [2.978, 3.204, 8.743], [7.985, 7.454, 3.039], [2.186, 7.894, 8.873], [0.779, 9.015, 1.174], [6.275, 0.057, 5.862], [5.161, 6.35, 9.77], [2.484, 0.128, 7.341], [0.878, 9.645, 4.634], [8.975, 1.722, 6.481], [6.258, 2.082, 1.385], [5.602, 4.832, 6.683]]}}, "structure_relaxed_by_dft": {"cubic_cell_side_angstrom": 11.686, "positions_angstrom": {"Nb": [[4.426, 2.985, 3.953], [9.386, 9.892, 5.635], [9.46, 0.926, 11.14], [3.747, 7.457, 5.52], [8.999, 4.523, 4.918], [5.771, 8.813, 7.768]], "O": [[10.233, 2.504, 5.069], [10.83, 10.279, 4.337], [5.196, 3.965, 8.43], [0.865, 8.767, 7.829], [5.656, 8.0, 6.126], [3.605, 1.476, 8.966], [1.858, 2.033, 7.161], [9.866, 11.436, 6.626], [8.787, 11.243, 9.678], [1.151, 11.382, 6.048], [11.142, 11.636, 10.877], [7.226, 0.936, 7.359], [1.688, 10.913, 3.504], [8.772, 3.473, 3.098], [1.452, 6.414, 8.418], [10.603, 5.393, 3.954], [6.206, 0.039, 1.434], [7.551, 9.017, 8.531], [5.332, 10.59, 7.381], [3.867, 8.836, 1.993], [9.028, 4.374, 8.921], [7.623, 1.685, 10.774], [5.955, 6.509, 8.162], [7.503, 8.993, 1.646], [4.104, 5.706, 6.334], [7.009, 5.731, 0.995], [8.533, 8.753, 4.166], [1.473, 11.385, 8.944], [9.734, 1.945, 1.004], [11.132, 4.689, 10.76], [7.896, 5.906, 4.556], [1.97, 7.313, 5.847], [10.161, 2.169, 9.812], [1.518, 3.369, 0.828], [8.63, 11.145, 0.599], [8.134, 0.752, 5.006], [6.075, 7.336, 3.366], [10.526, 6.765, 8.62], [3.427, 3.564, 10.725], [9.433, 6.89, 0.533], [5.091, 1.449, 11.308], [11.189, 8.741, 1.114], [2.989, 5.292, 1.628], [7.473, 10.107, 6.114], [0.266, 5.525, 1.544], [3.548, 6.297, 9.673], [7.931, 3.329, 5.914], [1.133, 8.393, 3.169], [2.521, 3.247, 3.716], [10.156, 8.586, 6.589], [3.599, 6.735, 3.77], [5.895, 1.942, 3.278], [3.675, 9.371, 4.78], [6.097, 10.208, 3.601], [1.86, 7.494, 0.432], [1.169, 2.764, 9.74], [5.06, 4.651, 3.202], [2.01, 1.068, 1.915], [4.177, 2.497, 1.593], [0.622, 9.278, 10.427], [7.875, 6.406, 10.103], [6.157, 10.999, 10.032], [9.82, 5.25, 6.525], [9.757, 8.966, 10.317], [5.329, 8.302, 9.804], [11.591, 3.079, 2.841], [4.888, 3.236, 5.737], [3.684, 8.309, 7.616], [3.563, 1.092, 4.368]], "Te": [[8.84, 6.023, 8.068], [0.172, 7.164, 7.095], [4.231, 10.267, 3.154], [1.764, 1.323, 3.773], [11.428, 10.535, 9.333], [4.674, 6.315, 2.274], [8.472, 5.358, 11.614], [2.745, 2.041, 0.257], [7.693, 10.747, 2.29], [9.967, 2.048, 3.068], [0.57, 4.855, 3.3], [10.928, 7.754, 11.196], [1.72, 5.227, 0.234], [6.111, 1.16, 9.692], [7.807, 9.765, 10.317], [11.121, 3.678, 9.22], [2.847, 3.206, 8.814], [7.92, 7.415, 2.987], [2.514, 7.908, 9.081], [1.466, 9.041, 1.423], [6.407, 11.648, 5.935], [5.444, 6.408, 9.98], [2.462, 0.28, 7.379], [0.94, 9.76, 4.79], [9.045, 1.627, 6.51], [6.058, 1.981, 1.301], [5.672, 4.754, 6.821]]}}, "run_times": ["melt and quench on the learned potential PET-MAD-S 1.6 (with VASP's single points, to correct its pressure), 6 runs (102 atoms): 7,431 to 10,357 s each on 4 vCPUs (AMD EPYC).", "r²SCAN+rVV10 relaxation in VASP, 6 runs (102 atoms): 484 to 2,838 s each on 16 vCPUs (AMD EPYC).", "r²SCAN response to a field in VASP, 4 runs (102 atoms): 1,332 to 3,341 s each on 16 vCPUs (AMD EPYC, Intel Xeon).", "r²SCAN+rVV10 force constants in VASP, 4 runs (102 atoms): 580 to 1,108 s each on 16 vCPUs (AMD EPYC, Intel Xeon).", "r²SCAN+rVV10 elastic constants in VASP, 6 runs (102 atoms): 1,044 to 1,710 s each on 16 vCPUs (AMD EPYC).", "HSE06 levels in VASP, 4 runs (102 atoms): 254 to 535 s each on 16 vCPUs (AMD EPYC, Intel Xeon).", "r²SCAN optical spectrum in VASP, 4 runs (102 atoms): 817 to 1,224 s each on 16 vCPUs (AMD EPYC)."]}